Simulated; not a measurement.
{"formula": "Hf4VIn3", "space_group": "P4/mmm", "property": "electric field gradients and quadrupole couplings", "method": {"name": "r²SCAN", "program": "dft", "known_error": "In our tests on 74 crystals, none a known magnet or with a U, 83 quadrupole couplings lay typically 10% from the measured ones, but small ones can be far off, and in four salts with nearly degenerate d orbitals Fe's Mössbauer splittings were mostly 1.6 to 3 times too large."}, "notes": ["The gradients are for atoms at rest. Vzz is the tensor's principal value of largest size. A coupling is the size of eQVzz/h, for the isotope's tabulated quadrupole moment Q (Stone, IAEA, INDC(NDS)-0833, 2021). A site's number counts its element's sites in the structure's order.", "Spin–orbit coupling is left out, which can move the gradients at and beside Hf and In. In our tests it moved some heavy elements' by next to nothing, and Bi's in Bi₂Se₃ by over half.", "The gradients are those of the magnetic state, whose order, uneven filling of the orbitals or slight distortion can give a site a gradient or an asymmetry that the structure's symmetry forbids. Where it makes a site's atoms differ, the largest is given. An NQR line leaves out the hyperfine field of that order, which would split it.", "The remaining notes are on the crystal's structure and ground state.", "r²SCAN can give a metal moments that are too large, or that the real one lacks, and can choose the wrong order."], "caution": "Some of these results are doubtful; see the notes after them.", "structure": {"cell": {"a": 3.141, "c": 16.873}, "sites": [["Hf", "2g", 0, 0, 0.1062], ["Hf", "2g", 0, 0, 0.3695], ["V", "1c", 0.5, 0.5, 0], ["In", "1d", 0.5, 0.5, 0.5], ["In", "2h", 0.5, 0.5, 0.2415]], "relaxed_in": "r²SCAN", "starting_structure": "a calculated one from the Alexandria database"}, "values": {"sites": {"Hf1": {"Vzz_1e21_V_per_m2": 7.96, "asymmetry": 0.0, "isotope": "177Hf", "quadrupole_coupling_size_MHz": 649, "highest_NQR_line_MHz": 139}, "Hf2": {"Vzz_1e21_V_per_m2": 16.5, "asymmetry": 0.0, "isotope": "177Hf", "quadrupole_coupling_size_MHz": 1342, "highest_NQR_line_MHz": 288}, "V": {"Vzz_1e21_V_per_m2": 4.01, "asymmetry": 0.0, "isotope": "51V", "quadrupole_coupling_size_MHz": 5.04, "highest_NQR_line_MHz": 1.08}, "In1": {"Vzz_1e21_V_per_m2": -14.0, "asymmetry": 0.0, "Vzz_axis": "along c", "isotope": "115In", "quadrupole_coupling_size_MHz": 261, "highest_NQR_line_MHz": 43.5}, "In2": {"Vzz_1e21_V_per_m2": -10.3, "asymmetry": 0.0, "Vzz_axis": "along c", "isotope": "115In", "quadrupole_coupling_size_MHz": 193, "highest_NQR_line_MHz": 32.2}}}, "ground_state": {"method": "r²SCAN", "program": "dft", "energy_above_hull_meV_per_atom": 39, "magnetic_order": "antiferromagnetic"}, "notes_on_the_results": {"notes": ["By Löwdin's projections, In1's p orbital along the axis of Vzz holds 0.96 electrons, and the two across it 0.72 each on average; In2's p orbital along the axis of Vzz holds 0.94 electrons, and the two across it 0.74 each on average. These counts move charge from anions to cations, so they compare only between sites with like neighbours, and to about 0.03 electron. In our tests such counts followed large changes of a gradient, but not always those of about 10%.", "At Hf1, Hf2 and V, a coarser mesh of k-points may change the gradient by up to a quarter, or by 0.04 × 10²¹ V/m² where it is small.", "The remaining notes are on the crystal's structure and ground state.", "Against the structure on which the magnetic orders were first compared, the lowest one's relaxation strains the crystal by up to 3.5% and shifts atoms by up to 0.07 Å."]}, "run_times": {"this_property": ["r²SCAN single point with electric field gradients, 2 runs (16 atoms, spin-polarised): 35 s (256 k-points) and 56 s (588 k-points) on 16 vCPUs (AMD EPYC).", "r²SCAN single point (16 atoms, 256 k-points, spin-polarised): 53 s on 16 vCPUs (AMD EPYC).", "Together these used 38 vCPU-minutes."]}}